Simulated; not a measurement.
{"formula": "LiTbO2", "space_group": "Pnma", "property": "dielectric response", "method": {"name": "r²SCAN perturbation theory, at 0 K", "program": "our DFT code", "known_error": "In our tests against measurements, in r²SCAN, electronic permittivities of main-group and closed-shell compounds were typically 4% too high (65 crystals), and static ones under 20 were 4% off (85, mostly measured at room temperature); in oxides with 4f in the core, three electronic ones were within 7% and four static ones under 30 were 1 to 22% off."}, "notes": ["The indices and the reflectance, at normal incidence, hold well below the gap and above the vibrations, and the polarisability is by Clausius and Mossotti's relation. A single permittivity is a mean over directions, and the single index and the reflectance follow from the mean electronic permittivity. The principal indices are listed lowest first, and the birefringence is their spread.", "Tensors have x along a and y in the plane of a and b, and a Born tensor is that of the atom at its site's listed position, with a row for each direction of the field. An element's sites are numbered in the structure's order.", "The listed frequencies are harmonic, at Γ and transverse, with each degenerate set given once. Stability away from Γ wasn't calculated.", "The remaining notes are on the crystal's structure and ground state.", "Tb is calculated as trivalent, with its 4f electrons held in the core, so their moment and levels are left out. Its PAW file is pslibrary's, regenerated with an added f projector that was set by agreement with VASP.", "Tb's filled 4f level can really lie above the anions' bands, and narrow the gap greatly.", "The gap in r²SCAN is usually too narrow, unless a real 4f level lies inside it."], "caution": "The crystal's structure or ground state is in some doubt; see the notes after the results.", "values": {"static_permittivity": 14.7, "electronic_permittivity": 3.59, "ionic_permittivity": 11.1, "refractive_index": 1.89, "principal_refractive_indices": [1.834, 1.898, 1.948], "birefringence": 0.114, "reflectance_below_the_gap": 0.095, "electronic_polarisability_Å3_per_formula_unit": 5.56, "static_permittivity_tensor": [[14.7, 0, 0], [0, 19.3, 0], [0, 0, 10.1]], "electronic_permittivity_tensor": [[3.6, 0, 0], [0, 3.79, 0], [0, 0, 3.36]], "born_charges_e": [{"site": "Li", "mean": 1.0, "tensor": [[0.91, 0, -0.01], [0, 0.94, 0], [0.01, 0, 1.13]]}, {"site": "Tb", "mean": 3.76, "tensor": [[3.83, 0, -0.14], [0, 4.15, 0], [-0.33, 0, 3.29]]}, {"site": "O1", "mean": -2.32, "tensor": [[-2.37, 0, 0.01], [0, -2.49, 0], [0.02, 0, -2.09]]}, {"site": "O2", "mean": -2.44, "tensor": [[-2.38, 0, 0.86], [0, -2.6, 0], [0.88, 0, -2.34]]}], "infrared_active_frequencies_cm-1": [115, 147, 202, 237, 239, 245, 306, 328, 384, 391, 415, 433, 496, 519, 569, 606, 622], "permittivity_that_each_adds": [0.46, 0.07, 0.0, 2.23, 0.66, 4.79, 0.68, 0.33, 0.37, 0.2, 0.02, 0.51, 0.29, 0.29, 0.11, 0.04, 0.04], "other_optical_frequencies_cm-1": [57, 76, 80, 92, 143, 150, 155, 201, 250, 255, 278, 279, 315, 341, 354, 364, 367, 374, 391, 391, 393, 396, 483, 493, 498, 603, 619, 677], "highest_polar_longitudinal_frequency_cm-1": 704}, "structure": {"cell": {"a": 11.23, "b": 3.39, "c": 5.283}, "sites": [["Li", "4c", 0.0657, 0.25, 0.0961], ["Tb", "4c", 0.3596, 0.25, 0.0453], ["O", "4c", 0.0268, 0.25, 0.743], ["O", "4c", 0.2036, 0.25, 0.3029]], "relaxed_in": "r²SCAN", "starting_structure": "a calculated one from the Materials Project"}, "ground_state": {"method": "r²SCAN", "program": "our DFT code", "energy_above_hull_meV_per_atom": 0, "magnetic_order_without_4f_moments": "none"}, "notes_on_the_results": {"notes": ["Of the 11.1 that the ions add to the mean permittivity, 4.79 comes from the vibration at 245 cm⁻¹ (kinetic energy 80% O and 11% Li) and 2.23 from that at 237 cm⁻¹ (63% O, 27% Tb and 10% Li). The lowest vibration that adds 0.1 or more is at 115 cm⁻¹ (76% Tb and 18% O), and adds 0.46. The polar vibrations' mean frequency, weighted by what each adds and taken over inverse squares, is 242 cm⁻¹.", "The lowest optical vibration's kinetic energy is 83% Tb and 11% O, and the highest one's 69% O and 27% Li.", "The structure's symmetry forbids piezoelectricity.", "The remaining notes are on the crystal's structure and ground state.", "Only estimates put some other structures of this formula higher, so one may still be lower. They rest on stored DFT results in VASP's r²SCAN, shifted by a fit to the scale of our DFT code's r²SCAN. Only the shift depends on structures that a learned potential relaxed."]}, "run_times": {"this_property": ["Our DFT code, r²SCAN DFPT Γ-point phonons, permittivity and Born charges with their ground state (16 atoms, 48 k-points, 192-point k-mesh for the field's response in a reduced basis, 448-point k-mesh for the sum of the electric susceptibility): 13 min on 4 vCPUs (Intel Xeon 6975P-C)."]}}